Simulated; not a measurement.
{"formula": "NaAcPdO3", "space_group": "Immm", "property": "electric field gradients and quadrupole couplings", "method": {"name": "r²SCAN", "program": "dft", "known_error": "In our tests on 74 crystals, 83 quadrupole couplings of various elements lay typically 10% from the measured ones, and within 25% four times in five, though small ones can be far off."}, "notes": ["The gradients are for atoms at rest. Vzz is the tensor's principal value of largest size. A coupling is the size of eQVzz/h, for the isotope's tabulated quadrupole moment Q (Stone, IAEA, INDC(NDS)-0833, 2021). A site's number counts its element's sites in the structure's order.", "We haven't compared a gradient at Ac with measurement, so the known error doesn't cover it.", "The values leave out spin–orbit coupling."], "caution": "The crystal's structure or ground state is in some doubt; see the notes after the results.", "structure": {"cell": {"a": 4.068, "b": 6.54, "c": 12.645}, "sites": [["Na", "4i", 0, 0, 0.3819], ["Pd", "4g", 0, 0.2561, 0], ["Ac", "4j", 0.5, 0, 0.1702], ["O", "4h", 0, 0.273, 0.5], ["O", "8l", 0, 0.2547, 0.1621]], "relaxed_in": "r²SCAN", "starting_structure": "a calculated one from the Alexandria database"}, "values": {"sites": {"Na": {"Vzz_1e21_V_per_m2": 1.01, "asymmetry": 0.66, "Vzz_axis": "along c", "isotope": "23Na", "quadrupole_coupling_size_MHz": 2.54, "highest_NQR_line_MHz": 1.36}, "Pd": {"Vzz_1e21_V_per_m2": null}, "Ac": {"Vzz_1e21_V_per_m2": -11.8, "asymmetry": 0.24}, "O1": {"Vzz_1e21_V_per_m2": 15.0, "asymmetry": 0.15, "isotope": "17O", "quadrupole_coupling_size_MHz": 9.27, "highest_NQR_line_MHz": 2.77}, "O2": {"Vzz_1e21_V_per_m2": 9.29, "asymmetry": 0.1, "isotope": "17O", "quadrupole_coupling_size_MHz": 5.75, "highest_NQR_line_MHz": 1.72}}}, "ground_state": {"method": "r²SCAN", "program": "dft", "energy_above_hull_meV_per_atom": 34, "magnetic_order": "none"}, "notes_on_the_results": {"notes": ["In 10²¹ V/m², Vzz comes out as −12.1 (asymmetry 0.35) at Pd. That isn't given as a value, since it's what is left of large parts that cancel, on which our codes have disagreed.", "The remaining notes are on the crystal's structure and ground state.", "The crystal's relaxation moved far from the starting structure.", "The crystal's relaxation began in space group C2/m with 12 atoms in the primitive cell, and ended within 0.03 Å of the higher symmetry of space group Immm.", "In r²SCAN, a gap as narrow as this crystal's is often half the real one, or less."]}, "run_times": {"this_property": ["r²SCAN single point with electric field gradients (12 atoms, 243 k-points): 14 s on 4 vCPUs (AMD EPYC)."]}}